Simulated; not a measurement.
{"formula": "LiH", "space_group": "Fm-3m", "property": "the gap in a hybrid made for molecules, with unscreened exchange at long range", "method": {"name": "a long-range corrected hybrid, starting from the crystal as relaxed in r²SCAN", "program": "dft", "settings": {"hybrid": "LC-wPBE"}, "run_in": "LC-ωPBE", "as_run": ["The DFT code calculated the crystal as relaxed in r²SCAN, with no atom moved, in LC-ωPBE, which has no exact exchange at short range and 100% at long range, on PBE."], "in_general": "CAM-B3LYP (Yanai et al., 2004) and LC-ωPBE (Vydrov and Scuseria, 2006) lack a crystal's screening. Spin–orbit coupling and zero-point motion are left out. Allowing for those, in our tests CAM-B3LYP's gaps were 1 to 3 eV too wide in semiconductors and main-group oxides, and LC-ωPBE's 4 to 5, reaching 5 and 7 with partly filled d shells. CAM-B3LYP was within about 1 eV in alkali halides and alkaline-earth fluorides. The DFT code gives the levels and the moments. Our own scripts find the band edges, taking levels between the k-mesh's points from a like hybrid of shorter range."}, "notes": ["The DFT code calculated the crystal as relaxed in r²SCAN, with no atom moved, in LC-ωPBE, which has no exact exchange at short range and 100% at long range, on PBE."], "structure": {"cell": {"a": 4.006}, "sites": [["Li", "4a", 0, 0, 0], ["H", "4b", 0.5, 0.5, 0.5]], "relaxed_in": "r²SCAN", "starting_structure": "a measured one, of the deuterated compound, from the Crystallography Open Database"}, "values": {"band_gap_by_LC-ωPBE_in_eV": 8.93}, "notes_on_the_results": {"notes": ["Band gap (LC-ωPBE): 8.93 eV, direct, at X. r²SCAN's own gap is 3.63 eV, and direct."]}, "run_times": {"this_calculation": ["LC-ωPBE single point (2 atoms, 7×7×7 k-mesh): 1 s on 16 vCPUs (Intel Xeon).", "The DFT code, double-range-separated hybrid single point with band energies (2 atoms, 7×7×7 k-mesh, bands at 2 k-points): 3 s on 16 vCPUs (AMD EPYC).", "Together these used 64 vCPU-seconds."]}}